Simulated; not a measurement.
{"material": "amorphous P₀.₆Hf₀.₄O₁.₆₇N₀.₄₂ on GaN", "family": "amorphous insulators on GaN and silicon carbide", "design": {"channel": "GaN", "host": "P", "guest": "Hf", "share": 0.4, "nitrogen": 0.2}, "what": "one periodic stack of amorphous P₀.₆Hf₀.₄O₁.₆₇N₀.₄₂ and GaN(0001), with two interfaces", "formula": "Ga120Hf15H18N138O67P22", "method": "Quenched from the melt with the learned potential PET-MAD, and partly relaxed in r²SCAN with the channel's inner planes held. The barriers use this stack's line-up, HSE06 edges for the channel, and dielectric-dependent PBE0 edges for the vibrating glass. The channel is two mirrored halves, whose backs are capped with hydrogen and face each other across a gap.", "check_against_measurements": {"summary": "Barriers for holes were compared with 18 photoemission values from three groups, mostly of simple oxides on GaN. A change of insulator within one group's values was 0.63 eV off, against 1.03 eV for predicting no change, but among the metal oxides alone it was hardly better than predicting no change. Barriers for electrons failed the same check (1.6 eV off, no better than no change), and oxynitrides, the interface's own dipole and the other properties are unchecked.", "properties": {"barrier for holes": {"bar": "missed, with an error in a change of 0.63 eV, where 0.5 was allowed and predicting no change gives 1.03", "least_change_taken_as_resolved": "0.65 eV"}}, "failed": {"barrier for electrons": "an error in a change of 1.63 eV, against a bar of 0.50 and 1.60 for predicting no change"}}, "known_limit": "Against 12 measured cases on GaN and SiC, ten of this method's conduction edges were within about 0.8 eV, as often high as low. MgO's was about 3 eV too low, and that of an oxide of Al and Ti 1.5 eV too high. So a change in the barrier for electrons between insulators was no better than predicting none.", "caveats": ["By our own rule, a cell is partly crystallised if its cations' strongest Bragg peak is over half a perfect crystal's. Glassy ones have 0.15 to 0.4 of it, and some lie between.", "The hybrid's gaps of these glasses can miss those of real films by about 2 eV either way. Silica's is 9.9 eV against a measured 8.9 (Afanas'ev and Stesmans, 2000), and MgO's barriers on GaN are 2.3 eV for holes and 0.1 for electrons, against a measured 1.2 and 2.8 (Supardan and colleagues, 2019)."], "quench_ps": 13.8, "partly_crystallised": false, "strongest_bragg_peak_of_the_cations": 0.189, "barriers_ev": {"electrons": 3.271, "holes": 0.612}, "r2scan_gap_at_one_k_point_ev": 1.486, "largest_force_left_ev_angstrom": 0.112, "structure_from_learned_potential": {"lattice_angstrom": [[9.567, 5.524, 0.0], [-9.567, 5.524, 0.0], [0.0, 0.0, 46.812]], "sites_fractional": [["Ga", 0.0027, 0.4952, 0.5972], ["Ga", 0.1766, 0.8331, 0.6001], ["Ga", 0.0088, 0.0021, 0.5994], ["Ga", 0.1798, 0.335, 0.6002], ["Ga", 0.3346, 0.6638, 0.5983], ["Ga", 0.3461, 0.1651, 0.5993], ["Ga", 0.5068, 0.506, 0.5979], ["Ga", 0.6761, 0.832, 0.5991], ["Ga", 0.5092, 0.9995, 0.6021], ["Ga", 0.6775, 0.3343, 0.5981], ["Ga", 0.8335, 0.6639, 0.5986], ["Ga", 0.839, 0.1623, 0.5994], ["N", 0.1687, 0.6644, 0.5852], ["N", 0.3416, 0.9972, 0.5857], ["N", 0.1804, 0.1693, 0.5864], ["N", 0.3368, 0.4998, 0.5841], ["N", 0.5055, 0.8317, 0.5876], ["N", 0.5082, 0.337, 0.5866], ["N", 0.6727, 0.669, 0.5832], ["N", 0.8395, 0.9985, 0.5853], ["N", 0.6706, 0.1625, 0.5853], ["N", 0.8388, 0.5012, 0.5844], ["N", 0.0067, 0.8317, 0.5875], ["N", 0.0094, 0.3294, 0.5859], ["Ga", 0.1668, 0.6666, 0.5436], ["Ga", 0.3347, 0.9994, 0.5441], ["Ga", 0.1689, 0.1677, 0.5443], ["Ga", 0.3332, 0.4997, 0.5433], ["Ga", 0.501, 0.8337, 0.5447], ["Ga", 0.501, 0.3339, 0.5441], ["Ga", 0.6671, 0.6672, 0.5428], ["Ga", 0.8339, 0.9999, 0.5439], ["Ga", 0.6666, 0.1653, 0.544], ["Ga", 0.8335, 0.5003, 0.5432], ["Ga", 0.0009, 0.833, 0.5446], ["Ga", 0.0015, 0.3323, 0.544], ["N", 0.0, 0.5, 0.5302], ["N", 0.1667, 0.8333, 0.5302], ["N", 0.0, 0.0, 0.5302], ["N", 0.1667, 0.3333, 0.5302], ["N", 0.3333, 0.6667, 0.5302], ["N", 0.3333, 0.1667, 0.5302], ["N", 0.5, 0.5, 0.5302], ["N", 0.6667, 0.8333, 0.5302], ["N", 0.5, 0.0, 0.5302], ["N", 0.6667, 0.3333, 0.5302], ["N", 0.8333, 0.6667, 0.5302], ["N", 0.8333, 0.1667, 0.5302], ["Ga", 0.0, 0.5, 0.4884], ["Ga", 0.1667, 0.8333, 0.4884], ["Ga", 0.0, 0.0, 0.4884], ["Ga", 0.1667, 0.3333, 0.4884], ["Ga", 0.3333, 0.6667, 0.4884], ["Ga", 0.3333, 0.1667, 0.4884], ["Ga", 0.5, 0.5, 0.4884], ["Ga", 0.6667, 0.8333, 0.4884], ["Ga", 0.5, 0.0, 0.4884], ["Ga", 0.6667, 0.3333, 0.4884], ["Ga", 0.8333, 0.6667, 0.4884], ["Ga", 0.8333, 0.1667, 0.4884], ["N", 0.1667, 0.6667, 0.4747], ["N", 0.3333, 1.0, 0.4747], ["N", 0.1667, 0.1667, 0.4747], ["N", 0.3333, 0.5, 0.4747], ["N", 0.5, 0.8333, 0.4747], ["N", 0.5, 0.3333, 0.4747], ["N", 0.6667, 0.6667, 0.4747], ["N", 0.8333, 1.0, 0.4747], ["N", 0.6667, 0.1667, 0.4747], ["N", 0.8333, 0.5, 0.4747], ["N", 0.0, 0.8333, 0.4747], ["N", 1.0, 0.3333, 0.4747], ["Ga", 0.1667, 0.6667, 0.4329], ["Ga", 0.3333, 1.0, 0.4329], ["Ga", 0.1667, 0.1667, 0.4329], ["Ga", 0.3333, 0.5, 0.4329], ["Ga", 0.5, 0.8333, 0.4329], ["Ga", 0.5, 0.3333, 0.4329], ["Ga", 0.6667, 0.6667, 0.4329], ["Ga", 0.8333, 1.0, 0.4329], ["Ga", 0.6667, 0.1667, 0.4329], ["Ga", 0.8333, 0.5, 0.4329], ["Ga", 0.0, 0.8333, 0.4329], ["Ga", 1.0, 0.3333, 0.4329], ["N", 0.0, 0.5, 0.4193], ["N", 0.1667, 0.8333, 0.4193], ["N", 0.0, 0.0, 0.4193], ["N", 0.1667, 0.3333, 0.4193], ["N", 0.3333, 0.6667, 0.4193], ["N", 0.3333, 0.1667, 0.4193], ["N", 0.5, 0.5, 0.4193], ["N", 0.6667, 0.8333, 0.4193], ["N", 0.5, 0.0, 0.4193], ["N", 0.6667, 0.3333, 0.4193], ["N", 0.8333, 0.6667, 0.4193], ["N", 0.8333, 0.1667, 0.4193], ["Ga", 0.0, 0.5, 0.3774], ["Ga", 0.1667, 0.8333, 0.3774], ["Ga", 0.0, 0.0, 0.3774], ["Ga", 0.1667, 0.3333, 0.3774], ["Ga", 0.3333, 0.6667, 0.3774], ["Ga", 0.3333, 0.1667, 0.3774], ["Ga", 0.5, 0.5, 0.3774], ["Ga", 0.6667, 0.8333, 0.3774], ["Ga", 0.5, 0.0, 0.3774], ["Ga", 0.6667, 0.3333, 0.3774], ["Ga", 0.8333, 0.6667, 0.3774], ["Ga", 0.8333, 0.1667, 0.3774], ["N", 0.1667, 0.6667, 0.3638], ["N", 0.3333, 1.0, 0.3638], ["N", 0.1667, 0.1667, 0.3638], ["N", 0.3333, 0.5, 0.3638], ["N", 0.5, 0.8333, 0.3638], ["N", 0.5, 0.3333, 0.3638], ["N", 0.6667, 0.6667, 0.3638], ["N", 0.8333, 1.0, 0.3638], ["N", 0.6667, 0.1667, 0.3638], ["N", 0.8333, 0.5, 0.3638], ["N", 0.0, 0.8333, 0.3638], ["N", 1.0, 0.3333, 0.3638], ["H", 0.3333, 1.0, 0.342], ["H", 0.1667, 0.1667, 0.342], ["H", 0.3333, 0.5, 0.342], ["H", 0.5, 0.8333, 0.342], ["H", 0.6667, 0.6667, 0.342], ["H", 0.6667, 0.1667, 0.342], ["H", 0.8333, 0.5, 0.342], ["H", 0.0, 0.8333, 0.342], ["H", 1.0, 0.3333, 0.342], ["Ga", 0.9969, 0.5008, 0.0037], ["Ga", 0.1604, 0.8321, 0.0001], ["Ga", 0.9943, 0.9991, 0.0015], ["Ga", 0.1639, 0.3396, 0.9983], ["Ga", 0.3293, 0.6642, 0.9973], ["Ga", 0.329, 0.1675, 0.0061], ["Ga", 0.4906, 0.5025, 0.9974], ["Ga", 0.6632, 0.8338, 0.9975], ["Ga", 0.4956, 0.0016, 0.0008], ["Ga", 0.6692, 0.3328, 0.9991], ["Ga", 0.832, 0.6655, 0.0013], ["Ga", 0.8331, 0.1684, 0.0053], ["N", 0.1666, 0.6695, 0.0134], ["N", 0.3269, 0.9996, 0.0146], ["N", 0.1633, 0.1704, 0.0134], ["N", 0.3295, 0.5018, 0.014], ["N", 0.4965, 0.8329, 0.012], ["N", 0.4996, 0.3363, 0.011], ["N", 0.661, 0.666, 0.0116], ["N", 0.826, 0.9961, 0.0143], ["N", 0.6614, 0.1647, 0.015], ["N", 0.8269, 0.4981, 0.0153], ["N", 0.9989, 0.8351, 0.015], ["N", 0.0022, 0.336, 0.0162], ["Ga", 0.1679, 0.6674, 0.0553], ["Ga", 0.3323, 0.9985, 0.0564], ["Ga", 0.1648, 0.1678, 0.0559], ["Ga", 0.3327, 0.5005, 0.055], ["Ga", 0.4996, 0.8324, 0.0545], ["Ga", 0.5022, 0.3361, 0.0552], ["Ga", 0.6656, 0.6669, 0.0544], ["Ga", 0.8315, 0.9981, 0.056], ["Ga", 0.6654, 0.1665, 0.0562], ["Ga", 0.8324, 0.4998, 0.0562], ["Ga", 0.0004, 0.8334, 0.056], ["Ga", 0.0018, 0.3344, 0.0568], ["N", 0.0, 0.5, 0.0692], ["N", 0.1667, 0.8333, 0.0692], ["N", 0.0, 0.0, 0.0692], ["N", 0.1667, 0.3333, 0.0692], ["N", 0.3333, 0.6667, 0.0692], ["N", 0.3333, 0.1667, 0.0692], ["N", 0.5, 0.5, 0.0692], ["N", 0.6667, 0.8333, 0.0692], ["N", 0.5, 0.0, 0.0692], ["N", 0.6667, 0.3333, 0.0692], ["N", 0.8333, 0.6667, 0.0692], ["N", 0.8333, 0.1667, 0.0692], ["Ga", 0.0, 0.5, 0.111], ["Ga", 0.1667, 0.8333, 0.111], ["Ga", 0.0, 0.0, 0.111], ["Ga", 0.1667, 0.3333, 0.111], ["Ga", 0.3333, 0.6667, 0.111], ["Ga", 0.3333, 0.1667, 0.111], ["Ga", 0.5, 0.5, 0.111], ["Ga", 0.6667, 0.8333, 0.111], ["Ga", 0.5, 0.0, 0.111], ["Ga", 0.6667, 0.3333, 0.111], ["Ga", 0.8333, 0.6667, 0.111], ["Ga", 0.8333, 0.1667, 0.111], ["N", 0.1667, 0.6667, 0.1246], ["N", 0.3333, 1.0, 0.1246], ["N", 0.1667, 0.1667, 0.1246], ["N", 0.3333, 0.5, 0.1246], ["N", 0.5, 0.8333, 0.1246], ["N", 0.5, 0.3333, 0.1246], ["N", 0.6667, 0.6667, 0.1246], ["N", 0.8333, 1.0, 0.1246], ["N", 0.6667, 0.1667, 0.1246], ["N", 0.8333, 0.5, 0.1246], ["N", 0.0, 0.8333, 0.1246], ["N", 1.0, 0.3333, 0.1246], ["Ga", 0.1667, 0.6667, 0.1664], ["Ga", 0.3333, 1.0, 0.1664], ["Ga", 0.1667, 0.1667, 0.1664], ["Ga", 0.3333, 0.5, 0.1664], ["Ga", 0.5, 0.8333, 0.1664], ["Ga", 0.5, 0.3333, 0.1664], ["Ga", 0.6667, 0.6667, 0.1664], ["Ga", 0.8333, 1.0, 0.1664], ["Ga", 0.6667, 0.1667, 0.1664], ["Ga", 0.8333, 0.5, 0.1664], ["Ga", 0.0, 0.8333, 0.1664], ["Ga", 1.0, 0.3333, 0.1664], ["N", 0.0, 0.5, 0.1801], ["N", 0.1667, 0.8333, 0.1801], ["N", 0.0, 0.0, 0.1801], ["N", 0.1667, 0.3333, 0.1801], ["N", 0.3333, 0.6667, 0.1801], ["N", 0.3333, 0.1667, 0.1801], ["N", 0.5, 0.5, 0.1801], ["N", 0.6667, 0.8333, 0.1801], ["N", 0.5, 0.0, 0.1801], ["N", 0.6667, 0.3333, 0.1801], ["N", 0.8333, 0.6667, 0.1801], ["N", 0.8333, 0.1667, 0.1801], ["Ga", 0.0, 0.5, 0.2219], ["Ga", 0.1667, 0.8333, 0.2219], ["Ga", 0.0, 0.0, 0.2219], ["Ga", 0.1667, 0.3333, 0.2219], ["Ga", 0.3333, 0.6667, 0.2219], ["Ga", 0.3333, 0.1667, 0.2219], ["Ga", 0.5, 0.5, 0.2219], ["Ga", 0.6667, 0.8333, 0.2219], ["Ga", 0.5, 0.0, 0.2219], ["Ga", 0.6667, 0.3333, 0.2219], ["Ga", 0.8333, 0.6667, 0.2219], ["Ga", 0.8333, 0.1667, 0.2219], ["N", 0.1667, 0.6667, 0.2356], ["N", 0.3333, 1.0, 0.2356], ["N", 0.1667, 0.1667, 0.2356], ["N", 0.3333, 0.5, 0.2356], ["N", 0.5, 0.8333, 0.2356], ["N", 0.5, 0.3333, 0.2356], ["N", 0.6667, 0.6667, 0.2356], ["N", 0.8333, 1.0, 0.2356], ["N", 0.6667, 0.1667, 0.2356], ["N", 0.8333, 0.5, 0.2356], ["N", 0.0, 0.8333, 0.2356], ["N", 1.0, 0.3333, 0.2356], ["H", 0.3333, 1.0, 0.2574], ["H", 0.1667, 0.1667, 0.2574], ["H", 0.3333, 0.5, 0.2574], ["H", 0.5, 0.8333, 0.2574], ["H", 0.6667, 0.6667, 0.2574], ["H", 0.6667, 0.1667, 0.2574], ["H", 0.8333, 0.5, 0.2574], ["H", 0.0, 0.8333, 0.2574], ["H", 1.0, 0.3333, 0.2574], ["O", 0.805, 0.3369, 0.7783], ["N", 0.5318, 0.1858, 0.6828], ["P", 0.4535, 0.5719, 0.8232], ["O", 0.4771, 0.9069, 0.8679], ["N", 0.5047, 0.5925, 0.6342], ["P", 0.5031, 0.0185, 0.7343], ["P", 0.1258, 0.1975, 0.8032], ["O", 0.1668, 0.5386, 0.8433], ["O", 0.9793, 0.5745, 0.8186], ["O", 0.452, 0.9046, 0.756], ["P", 0.8535, 0.3348, 0.9526], ["N", 0.6916, 0.3048, 0.6389], ["O", 0.7247, 0.0849, 0.8775], ["O", 0.3896, 0.4524, 0.8448], ["P", 0.8501, 0.3276, 0.6487], ["P", 0.0854, 0.6973, 0.8856], ["Hf", 0.2301, 0.3332, 0.8709], ["Hf", 0.9315, 0.0476, 0.6699], ["O", 0.6469, 0.8342, 0.9565], ["O", 0.9498, 0.8993, 0.6924], ["N", 0.9711, 0.4736, 0.6373], ["O", 0.4477, 0.5086, 0.9589], ["N", 0.6077, 0.4056, 0.7637], ["O", 0.0129, 0.7602, 0.9023], ["O", 0.4214, 0.0976, 0.7363], ["O", 0.0346, 0.8029, 0.7989], ["Hf", 0.6729, 0.0938, 0.6743], ["N", 0.8222, 0.8259, 0.7827], ["P", 0.2769, 0.1267, 0.913], ["O", 0.2859, 0.7362, 0.6859], ["O", 0.0408, 0.0256, 0.8055], ["N", 0.6549, 0.6492, 0.6823], ["P", 0.663, 0.669, 0.6491], ["O", 0.0191, 0.2283, 0.7877], ["P", 0.0374, 0.8356, 0.6832], ["O", 0.0033, 0.7713, 0.6529], ["O", 0.6417, 0.2703, 0.8971], ["O", 0.1646, 0.8348, 0.9594], ["O", 0.2385, 0.8225, 0.6374], ["O", 0.9105, 0.3428, 0.8419], ["O", 0.041, 0.2355, 0.6885], ["Hf", 0.6587, 0.6141, 0.7709], ["O", 0.4907, 0.9581, 0.7034], ["P", 0.594, 0.9615, 0.8891], ["Hf", 0.0961, 0.6459, 0.6625], ["Hf", 0.9837, 0.8397, 0.9398], ["N", 0.3022, 0.6143, 0.7347], ["O", 0.4762, 0.4035, 0.7065], ["N", 0.1748, 0.358, 0.9578], ["O", 0.3174, 0.0121, 0.9109], ["P", 0.3129, 0.4995, 0.9447], ["O", 0.5364, 0.9902, 0.9168], ["O", 0.1242, 0.0689, 0.9213], ["O", 0.194, 0.9559, 0.6845], ["P", 0.2696, 0.6028, 0.703], ["O", 0.7431, 0.0203, 0.796], ["O", 0.9621, 0.3038, 0.7313], ["O", 0.0289, 0.71, 0.6994], ["Hf", 0.3501, 0.7082, 0.7722], ["O", 0.87, 0.6862, 0.9639], ["O", 0.2013, 0.7008, 0.9054], ["O", 0.3041, 0.2127, 0.8854], ["O", 0.126, 0.2325, 0.8356], ["P", 0.3533, 0.5263, 0.6496], ["O", 0.7485, 0.6109, 0.6346], ["Hf", 0.8484, 0.1855, 0.7649], ["P", 0.7644, 0.4314, 0.7612], ["O", 0.1665, 0.7814, 0.8593], ["N", 0.8415, 0.1789, 0.6399], ["N", 0.1094, 0.496, 0.6922], ["O", 0.4536, 0.0048, 0.9628], ["O", 0.7739, 0.4115, 0.7286], ["N", 0.858, 0.592, 0.7727], ["O", 0.8175, 0.0291, 0.9252], ["P", 0.7331, 0.9058, 0.7759], ["O", 0.8687, 0.2099, 0.967], ["O", 0.6171, 0.8385, 0.9009], ["O", 0.1246, 0.6517, 0.7741], ["N", 0.6969, 0.3051, 0.9595], ["O", 0.5304, 0.9827, 0.643], ["O", 0.5105, 0.3811, 0.6513], ["P", 0.0117, 0.4991, 0.8436], ["O", 0.2625, 0.2522, 0.7899], ["O", 0.6573, 0.134, 0.7376], ["O", 0.2521, 0.3755, 0.6397], ["N", 0.848, 0.3101, 0.6835], ["Hf", 0.3192, 0.8256, 0.938], ["N", 0.9722, 0.5386, 0.8744], ["P", 0.9943, 0.9084, 0.7818], ["O", 0.3144, 0.484, 0.9122], ["Hf", 0.3629, 0.9598, 0.6687], ["O", 0.2869, 0.6135, 0.6384], ["O", 0.7916, 0.9901, 0.748], ["O", 0.0564, 0.2549, 0.8929], ["Hf", 0.0107, 0.1975, 0.9327], ["O", 0.7275, 0.8253, 0.6388], ["O", 0.3838, 0.2245, 0.9362], ["Hf", 0.5378, 0.1723, 0.9318], ["P", 0.7236, 0.8735, 0.9277], ["O", 0.3408, 0.8154, 0.8073], ["O", 0.5845, 0.7748, 0.775], ["O", 0.5647, 0.6202, 0.7324], ["Hf", 0.5581, 0.2957, 0.7234], ["O", 0.5837, 0.577, 0.8107], ["N", 0.9013, 0.3193, 0.9219], ["O", 0.3547, 0.5602, 0.7987], ["O", 0.9818, 0.9982, 0.963], ["Hf", 0.8208, 0.2998, 0.8835], ["P", 0.0063, 0.6556, 0.7885], ["P", 0.9922, 0.3367, 0.6995], ["O", 0.0638, 0.9487, 0.7542], ["Hf", 0.3292, 0.7532, 0.844], ["O", 0.7491, 0.9865, 0.688], ["P", 0.5389, 0.2649, 0.6536], ["P", 0.5262, 0.5606, 0.702], ["N", 0.3195, 0.6514, 0.9557], ["O", 0.0308, 0.0448, 0.6366], ["O", 0.4842, 0.7019, 0.8408], ["O", 0.4098, 0.1354, 0.6365], ["O", 0.9648, 0.4754, 0.9652], ["O", 0.7979, 0.795, 0.9204], ["N", 0.379, 0.5556, 0.6853]]}, "structure_after_r2scan": {"lattice_angstrom": [[9.567, 5.524, 0.0], [-9.567, 5.524, 0.0], [0.0, 0.0, 46.812]], "sites_fractional": [["Ga", 0.0001, 0.4951, 0.5976], ["Ga", 0.1734, 0.8328, 0.5999], ["Ga", 0.005, 0.0017, 0.5998], ["Ga", 0.1763, 0.3339, 0.6005], ["Ga", 0.3319, 0.6633, 0.5984], ["Ga", 0.3429, 0.1646, 0.5992], ["Ga", 0.5031, 0.5052, 0.5983], ["Ga", 0.673, 0.8317, 0.599], ["Ga", 0.5065, 0.9995, 0.6023], ["Ga", 0.6735, 0.3334, 0.5983], ["Ga", 0.8294, 0.6628, 0.5988], ["Ga", 0.8359, 0.1625, 0.5999], ["N", 0.1662, 0.664, 0.5852], ["N", 0.3393, 0.9968, 0.5857], ["N", 0.1773, 0.1684, 0.5864], ["N", 0.3336, 0.4989, 0.5841], ["N", 0.5027, 0.8317, 0.5876], ["N", 0.5055, 0.3366, 0.5864], ["N", 0.669, 0.6682, 0.5832], ["N", 0.8366, 0.9989, 0.5854], ["N", 0.668, 0.1627, 0.5853], ["N", 0.8354, 0.5005, 0.5845], ["N", 0.003, 0.8312, 0.5875], ["N", 0.0066, 0.3293, 0.586], ["Ga", 0.1664, 0.6665, 0.5438], ["Ga", 0.3346, 0.9994, 0.5442], ["Ga", 0.1685, 0.1677, 0.5444], ["Ga", 0.3329, 0.4995, 0.5434], ["Ga", 0.5007, 0.8338, 0.5448], ["Ga", 0.5008, 0.3341, 0.5442], ["Ga", 0.6668, 0.6671, 0.5429], ["Ga", 0.8336, 0.0001, 0.5441], ["Ga", 0.6663, 0.1652, 0.5441], ["Ga", 0.8331, 0.5003, 0.5434], ["Ga", 0.0003, 0.833, 0.5448], ["Ga", 0.0013, 0.3323, 0.5443], ["N", 0.0, 0.5, 0.5302], ["N", 0.1667, 0.8333, 0.5302], ["N", 0.0, 0.0, 0.5302], ["N", 0.1667, 0.3333, 0.5302], ["N", 0.3333, 0.6667, 0.5302], ["N", 0.3333, 0.1667, 0.5302], ["N", 0.5, 0.5, 0.5302], ["N", 0.6667, 0.8333, 0.5302], ["N", 0.5, 0.0, 0.5302], ["N", 0.6667, 0.3333, 0.5302], ["N", 0.8333, 0.6667, 0.5302], ["N", 0.8333, 0.1667, 0.5302], ["Ga", 0.0, 0.5, 0.4884], ["Ga", 0.1667, 0.8333, 0.4884], ["Ga", 0.0, 0.0, 0.4884], ["Ga", 0.1667, 0.3333, 0.4884], ["Ga", 0.3333, 0.6667, 0.4884], ["Ga", 0.3333, 0.1667, 0.4884], ["Ga", 0.5, 0.5, 0.4884], ["Ga", 0.6667, 0.8333, 0.4884], ["Ga", 0.5, 0.0, 0.4884], ["Ga", 0.6667, 0.3333, 0.4884], ["Ga", 0.8333, 0.6667, 0.4884], ["Ga", 0.8333, 0.1667, 0.4884], ["N", 0.1667, 0.6667, 0.4747], ["N", 0.3333, 1.0, 0.4747], ["N", 0.1667, 0.1667, 0.4747], ["N", 0.3333, 0.5, 0.4747], ["N", 0.5, 0.8333, 0.4747], ["N", 0.5, 0.3333, 0.4747], ["N", 0.6667, 0.6667, 0.4747], ["N", 0.8333, 1.0, 0.4747], ["N", 0.6667, 0.1667, 0.4747], ["N", 0.8333, 0.5, 0.4747], ["N", 0.0, 0.8333, 0.4747], ["N", 1.0, 0.3333, 0.4747], ["Ga", 0.1667, 0.6667, 0.4329], ["Ga", 0.3333, 1.0, 0.4329], ["Ga", 0.1667, 0.1667, 0.4329], ["Ga", 0.3333, 0.5, 0.4329], ["Ga", 0.5, 0.8333, 0.4329], ["Ga", 0.5, 0.3333, 0.4329], ["Ga", 0.6667, 0.6667, 0.4329], ["Ga", 0.8333, 1.0, 0.4329], ["Ga", 0.6667, 0.1667, 0.4329], ["Ga", 0.8333, 0.5, 0.4329], ["Ga", 0.0, 0.8333, 0.4329], ["Ga", 1.0, 0.3333, 0.4329], ["N", 0.0, 0.5, 0.4193], ["N", 0.1667, 0.8333, 0.4193], ["N", 0.0, 0.0, 0.4193], ["N", 0.1667, 0.3333, 0.4193], ["N", 0.3333, 0.6667, 0.4193], ["N", 0.3333, 0.1667, 0.4193], ["N", 0.5, 0.5, 0.4193], ["N", 0.6667, 0.8333, 0.4193], ["N", 0.5, 0.0, 0.4193], ["N", 0.6667, 0.3333, 0.4193], ["N", 0.8333, 0.6667, 0.4193], ["N", 0.8333, 0.1667, 0.4193], ["Ga", 0.0, 0.5, 0.3774], ["Ga", 0.1667, 0.8333, 0.3774], ["Ga", 0.0, 0.0, 0.3774], ["Ga", 0.1667, 0.3333, 0.3774], ["Ga", 0.3333, 0.6667, 0.3774], ["Ga", 0.3333, 0.1667, 0.3774], ["Ga", 0.5, 0.5, 0.3774], ["Ga", 0.6667, 0.8333, 0.3774], ["Ga", 0.5, 0.0, 0.3774], ["Ga", 0.6667, 0.3333, 0.3774], ["Ga", 0.8333, 0.6667, 0.3774], ["Ga", 0.8333, 0.1667, 0.3774], ["N", 0.1667, 0.6667, 0.3638], ["N", 0.3333, 1.0, 0.3638], ["N", 0.1667, 0.1667, 0.3638], ["N", 0.3333, 0.5, 0.3638], ["N", 0.5, 0.8333, 0.3638], ["N", 0.5, 0.3333, 0.3638], ["N", 0.6667, 0.6667, 0.3638], ["N", 0.8333, 1.0, 0.3638], ["N", 0.6667, 0.1667, 0.3638], ["N", 0.8333, 0.5, 0.3638], ["N", 0.0, 0.8333, 0.3638], ["N", 1.0, 0.3333, 0.3638], ["H", 0.3333, 1.0, 0.342], ["H", 0.1667, 0.1667, 0.342], ["H", 0.3333, 0.5, 0.342], ["H", 0.5, 0.8333, 0.342], ["H", 0.6667, 0.6667, 0.342], ["H", 0.6667, 0.1667, 0.342], ["H", 0.8333, 0.5, 0.342], ["H", 0.0, 0.8333, 0.342], ["H", 1.0, 0.3333, 0.342], ["Ga", 0.9973, 0.5011, 0.0031], ["Ga", 0.1611, 0.8328, 0.9998], ["Ga", 0.9952, 1.0, 0.0014], ["Ga", 0.165, 0.34, 0.998], ["Ga", 0.3297, 0.6641, 0.9969], ["Ga", 0.3299, 0.1679, 0.0052], ["Ga", 0.4914, 0.5034, 0.9972], ["Ga", 0.6634, 0.8346, 0.9971], ["Ga", 0.4961, 0.002, 0.0004], ["Ga", 0.6704, 0.3335, 0.9985], ["Ga", 0.8321, 0.6659, 0.0011], ["Ga", 0.8335, 0.1689, 0.0049], ["N", 0.167, 0.6697, 0.0132], ["N", 0.3275, 0.0002, 0.0145], ["N", 0.1643, 0.171, 0.0133], ["N", 0.3305, 0.5025, 0.014], ["N", 0.4969, 0.8332, 0.0119], ["N", 0.5007, 0.3372, 0.0109], ["N", 0.6614, 0.6671, 0.0116], ["N", 0.8264, 0.9968, 0.0141], ["N", 0.6621, 0.1652, 0.0148], ["N", 0.8279, 0.4987, 0.0152], ["N", 0.9996, 0.8358, 0.0149], ["N", 0.0028, 0.3366, 0.0161], ["Ga", 0.1679, 0.6674, 0.0551], ["Ga", 0.3323, 0.9987, 0.0562], ["Ga", 0.1652, 0.1679, 0.0557], ["Ga", 0.3326, 0.5006, 0.0549], ["Ga", 0.4996, 0.8325, 0.0543], ["Ga", 0.5022, 0.336, 0.0549], ["Ga", 0.6655, 0.667, 0.0543], ["Ga", 0.8314, 0.9981, 0.0557], ["Ga", 0.6654, 0.1665, 0.0559], ["Ga", 0.8324, 0.4998, 0.056], ["Ga", 0.0005, 0.8335, 0.0558], ["Ga", 0.0019, 0.3345, 0.0565], ["N", 0.0, 0.5, 0.0692], ["N", 0.1667, 0.8333, 0.0692], ["N", 0.0, 0.0, 0.0692], ["N", 0.1667, 0.3333, 0.0692], ["N", 0.3333, 0.6667, 0.0692], ["N", 0.3333, 0.1667, 0.0692], ["N", 0.5, 0.5, 0.0692], ["N", 0.6667, 0.8333, 0.0692], ["N", 0.5, 0.0, 0.0692], ["N", 0.6667, 0.3333, 0.0692], ["N", 0.8333, 0.6667, 0.0692], ["N", 0.8333, 0.1667, 0.0692], ["Ga", 0.0, 0.5, 0.111], ["Ga", 0.1667, 0.8333, 0.111], ["Ga", 0.0, 0.0, 0.111], ["Ga", 0.1667, 0.3333, 0.111], ["Ga", 0.3333, 0.6667, 0.111], ["Ga", 0.3333, 0.1667, 0.111], ["Ga", 0.5, 0.5, 0.111], ["Ga", 0.6667, 0.8333, 0.111], ["Ga", 0.5, 0.0, 0.111], ["Ga", 0.6667, 0.3333, 0.111], ["Ga", 0.8333, 0.6667, 0.111], ["Ga", 0.8333, 0.1667, 0.111], ["N", 0.1667, 0.6667, 0.1246], ["N", 0.3333, 1.0, 0.1246], ["N", 0.1667, 0.1667, 0.1246], ["N", 0.3333, 0.5, 0.1246], ["N", 0.5, 0.8333, 0.1246], ["N", 0.5, 0.3333, 0.1246], ["N", 0.6667, 0.6667, 0.1246], ["N", 0.8333, 1.0, 0.1246], ["N", 0.6667, 0.1667, 0.1246], ["N", 0.8333, 0.5, 0.1246], ["N", 0.0, 0.8333, 0.1246], ["N", 1.0, 0.3333, 0.1246], ["Ga", 0.1667, 0.6667, 0.1664], ["Ga", 0.3333, 1.0, 0.1664], ["Ga", 0.1667, 0.1667, 0.1664], ["Ga", 0.3333, 0.5, 0.1664], ["Ga", 0.5, 0.8333, 0.1664], ["Ga", 0.5, 0.3333, 0.1664], ["Ga", 0.6667, 0.6667, 0.1664], ["Ga", 0.8333, 1.0, 0.1664], ["Ga", 0.6667, 0.1667, 0.1664], ["Ga", 0.8333, 0.5, 0.1664], ["Ga", 0.0, 0.8333, 0.1664], ["Ga", 1.0, 0.3333, 0.1664], ["N", 0.0, 0.5, 0.1801], ["N", 0.1667, 0.8333, 0.1801], ["N", 0.0, 0.0, 0.1801], ["N", 0.1667, 0.3333, 0.1801], ["N", 0.3333, 0.6667, 0.1801], ["N", 0.3333, 0.1667, 0.1801], ["N", 0.5, 0.5, 0.1801], ["N", 0.6667, 0.8333, 0.1801], ["N", 0.5, 0.0, 0.1801], ["N", 0.6667, 0.3333, 0.1801], ["N", 0.8333, 0.6667, 0.1801], ["N", 0.8333, 0.1667, 0.1801], ["Ga", 0.0, 0.5, 0.2219], ["Ga", 0.1667, 0.8333, 0.2219], ["Ga", 0.0, 0.0, 0.2219], ["Ga", 0.1667, 0.3333, 0.2219], ["Ga", 0.3333, 0.6667, 0.2219], ["Ga", 0.3333, 0.1667, 0.2219], ["Ga", 0.5, 0.5, 0.2219], ["Ga", 0.6667, 0.8333, 0.2219], ["Ga", 0.5, 0.0, 0.2219], ["Ga", 0.6667, 0.3333, 0.2219], ["Ga", 0.8333, 0.6667, 0.2219], ["Ga", 0.8333, 0.1667, 0.2219], ["N", 0.1667, 0.6667, 0.2356], ["N", 0.3333, 1.0, 0.2356], ["N", 0.1667, 0.1667, 0.2356], ["N", 0.3333, 0.5, 0.2356], ["N", 0.5, 0.8333, 0.2356], ["N", 0.5, 0.3333, 0.2356], ["N", 0.6667, 0.6667, 0.2356], ["N", 0.8333, 1.0, 0.2356], ["N", 0.6667, 0.1667, 0.2356], ["N", 0.8333, 0.5, 0.2356], ["N", 0.0, 0.8333, 0.2356], ["N", 1.0, 0.3333, 0.2356], ["H", 0.3333, 1.0, 0.2574], ["H", 0.1667, 0.1667, 0.2574], ["H", 0.3333, 0.5, 0.2574], ["H", 0.5, 0.8333, 0.2574], ["H", 0.6667, 0.6667, 0.2574], ["H", 0.6667, 0.1667, 0.2574], ["H", 0.8333, 0.5, 0.2574], ["H", 0.0, 0.8333, 0.2574], ["H", 1.0, 0.3333, 0.2574], ["O", 0.7971, 0.3474, 0.7779], ["N", 0.5208, 0.1881, 0.6829], ["P", 0.4452, 0.576, 0.8229], ["O", 0.4772, 0.9107, 0.8681], ["N", 0.4978, 0.5947, 0.634], ["P", 0.4925, 0.0228, 0.7339], ["P", 0.1158, 0.204, 0.804], ["O", 0.1586, 0.5509, 0.8397], ["O", 0.9631, 0.5846, 0.819], ["O", 0.4469, 0.9113, 0.7558], ["P", 0.8541, 0.3347, 0.9521], ["N", 0.685, 0.3052, 0.6391], ["O", 0.7273, 0.0858, 0.877], ["O", 0.38, 0.4536, 0.8439], ["P", 0.8443, 0.3292, 0.6491], ["P", 0.0836, 0.6987, 0.8857], ["Hf", 0.231, 0.331, 0.871], ["Hf", 0.9268, 0.0531, 0.6703], ["O", 0.647, 0.8364, 0.9562], ["O", 0.9421, 0.9023, 0.6924], ["N", 0.9647, 0.4758, 0.6374], ["O", 0.4493, 0.5094, 0.9588], ["N", 0.5993, 0.4142, 0.7635], ["O", 0.0117, 0.7592, 0.9033], ["O", 0.4058, 0.0966, 0.7356], ["O", 0.0277, 0.8138, 0.798], ["Hf", 0.6648, 0.0968, 0.6754], ["N", 0.8141, 0.8349, 0.7818], ["P", 0.2759, 0.1225, 0.9127], ["O", 0.2784, 0.7388, 0.6854], ["O", 0.03, 0.0331, 0.8054], ["N", 0.6479, 0.6501, 0.682], ["P", 0.6562, 0.6694, 0.6489], ["O", 0.0099, 0.2387, 0.7893], ["P", 0.028, 0.8369, 0.6835], ["O", 0.9935, 0.7723, 0.6531], ["O", 0.6434, 0.2709, 0.8966], ["O", 0.1645, 0.8345, 0.9593], ["O", 0.2297, 0.8232, 0.6374], ["O", 0.9028, 0.3504, 0.8403], ["O", 0.0347, 0.2397, 0.6894], ["Hf", 0.6503, 0.6228, 0.7708], ["O", 0.4817, 0.9601, 0.7032], ["P", 0.5957, 0.9642, 0.8888], ["Hf", 0.0871, 0.6482, 0.6629], ["Hf", 0.9814, 0.8393, 0.9398], ["N", 0.2977, 0.6238, 0.7347], ["O", 0.4691, 0.4069, 0.706], ["N", 0.1762, 0.3573, 0.9576], ["O", 0.319, 0.0099, 0.9104], ["P", 0.3143, 0.4994, 0.9446], ["O", 0.5415, 0.9947, 0.9168], ["O", 0.123, 0.0633, 0.9206], ["O", 0.1854, 0.9558, 0.6841], ["P", 0.2628, 0.6078, 0.7031], ["O", 0.7316, 0.0259, 0.796], ["O", 0.954, 0.3098, 0.732], ["O", 0.0186, 0.7118, 0.7], ["Hf", 0.3423, 0.7151, 0.7722], ["O", 0.8689, 0.6851, 0.9639], ["O", 0.2018, 0.702, 0.9048], ["O", 0.3045, 0.2089, 0.8852], ["O", 0.1176, 0.2346, 0.8367], ["P", 0.3466, 0.5287, 0.6497], ["O", 0.7396, 0.609, 0.6343], ["Hf", 0.8411, 0.1961, 0.7661], ["P", 0.756, 0.441, 0.7607], ["O", 0.1615, 0.7881, 0.8598], ["N", 0.8375, 0.1815, 0.6402], ["N", 0.1029, 0.4999, 0.6924], ["O", 0.4531, 0.0038, 0.9626], ["O", 0.7629, 0.4171, 0.7282], ["N", 0.851, 0.6022, 0.7715], ["O", 0.82, 0.029, 0.9245], ["P", 0.724, 0.9142, 0.7755], ["O", 0.8697, 0.21, 0.9666], ["O", 0.6171, 0.8397, 0.9006], ["O", 0.1157, 0.6578, 0.7753], ["N", 0.6974, 0.3051, 0.9591], ["O", 0.5258, 0.9857, 0.643], ["O", 0.5012, 0.3806, 0.65], ["P", 0.0036, 0.5068, 0.8422], ["O", 0.252, 0.2607, 0.7904], ["O", 0.6455, 0.1431, 0.7365], ["O", 0.2456, 0.3776, 0.6399], ["N", 0.8421, 0.3133, 0.6838], ["Hf", 0.318, 0.8248, 0.9376], ["N", 0.9706, 0.5417, 0.8742], ["P", 0.9863, 0.9186, 0.7813], ["O", 0.3165, 0.4834, 0.9122], ["Hf", 0.3551, 0.9617, 0.6686], ["O", 0.2801, 0.6149, 0.638], ["O", 0.7811, 0.0012, 0.7478], ["O", 0.0574, 0.257, 0.8928], ["Hf", 0.0107, 0.1989, 0.9323], ["O", 0.7231, 0.8255, 0.6383], ["O", 0.381, 0.2201, 0.9362], ["Hf", 0.5391, 0.1732, 0.9311], ["P", 0.7235, 0.8739, 0.9274], ["O", 0.3371, 0.8276, 0.8072], ["O", 0.5764, 0.7815, 0.7744], ["O", 0.5564, 0.6255, 0.732], ["Hf", 0.5453, 0.2969, 0.7241], ["O", 0.5784, 0.5851, 0.8109], ["N", 0.9002, 0.3181, 0.9214], ["O", 0.3498, 0.5655, 0.7978], ["O", 0.9834, 0.9994, 0.963], ["Hf", 0.8217, 0.3018, 0.8826], ["P", 0.9963, 0.6643, 0.7886], ["P", 0.9856, 0.3409, 0.7003], ["O", 0.057, 0.9638, 0.7539], ["Hf", 0.324, 0.7627, 0.8435], ["O", 0.7427, 0.9891, 0.6875], ["P", 0.5309, 0.2662, 0.6536], ["P", 0.5189, 0.5641, 0.702], ["N", 0.3197, 0.6511, 0.9554], ["O", 0.0236, 0.0486, 0.6367], ["O", 0.4725, 0.7028, 0.841], ["O", 0.4033, 0.1356, 0.6362], ["O", 0.9658, 0.4751, 0.9648], ["O", 0.7958, 0.7932, 0.9204], ["N", 0.3723, 0.5601, 0.6852]]}, "definitions": "The barrier for holes is the channel's valence edge less the insulator's, and that for electrons is the insulator's conduction edge less the channel's. By our own rule, the glass's valence edge passes over one filled level for every 20 anions, which in oxides usually puts it 0.2 to 0.7 eV under the highest, and with nitrogen can put it further. Its conduction edge passes over up to as many empty levels that are spread over fewer than ten atoms.", "run_times": ["r²SCAN and HSE06 on the channel's crystal (4 atoms): 11 s on 16 vCPUs (Intel Xeon).", "melt, quench and vibrations of the glass with PET-MAD, 6 runs (108 atoms): 2,049 to 2,199 s each on 4 vCPUs (AMD EPYC).", "r²SCAN relaxation of the glass in the DFT code, 5 runs (108 atoms): 284 to 940 s each on 16 vCPUs (Intel Xeon).", "levels of the glass in the DFT code, once with HSE06 and twice with dielectric-dependent PBE0, 5 runs (108 atoms): 391 to 708 s each on 16 vCPUs (AMD EPYC, Intel Xeon).", "r²SCAN relaxation of the glass in the DFT code, with no result: 1,705 s on 16 vCPUs (Intel Xeon).", "melt and quench of the insulator on the channel with PET-MAD, 10 runs (290 atoms): 586 to 1,503 s each on 16 vCPUs (AMD EPYC, Intel Xeon).", "r²SCAN relaxation of the stack in the DFT code, 10 runs (380 atoms): 399 to 1,346 s each on 16 vCPUs (AMD EPYC, Intel Xeon)."]}